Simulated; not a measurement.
{"formula": "La2Ir4SnSb3", "space_group": "P-4m2", "property": "magnetic ground state among collinear orders", "method": {"name": "r²SCAN", "program": "dft", "known_error": "On metals with no moment on V to Ni or in an f shell in our tests, it told rightly whether a magnet has a net moment or is an antiferromagnet in 4 of 7, gave moments to 7 of 18 that have no magnetic order, and made weak magnets' moments several times too large. Its competing phases and elements may have used any of our builds. Put on one zero, their energies agreed within 0.13 meV per atom in nine of ten, but about one magnetic run in fifty ended in another state."}, "notes": ["The values leave out spin–orbit coupling."], "structure": {"cell": {"a": 4.475, "c": 10.852}, "sites": [["La", "2g", 0, 0.5, 0.2478], ["Ir", "1a", 0, 0, 0], ["Ir", "1b", 0.5, 0.5, 0], ["Ir", "2g", 0, 0.5, 0.6287], ["Sn", "1c", 0.5, 0.5, 0.5], ["Sb", "1d", 0, 0, 0.5], ["Sb", "2g", 0, 0.5, 0.8656]], "relaxed_in": "r²SCAN", "starting_structure": "a calculated one from the Alexandria database"}, "values": {"magnetic_order": "none", "kind_of_order_is_decided_in_this_method": true, "net_moment_μB_per_formula_unit": 0.0}, "ground_state": {"method": "r²SCAN", "program": "dft", "energy_above_hull_meV_per_atom": 12}, "notes_on_the_results": {"notes": ["No lower state came from starting with parallel or opposed spins."]}}